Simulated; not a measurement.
{"formula": "Na3Cr2MoO6", "space_group": "C2/m", "property": "electric field gradients and quadrupole couplings", "method": {"name": "r²SCAN+U (U = 1 eV on Cr and 2.7 eV on Mo)", "program": "dft", "known_error": "In our tests on 74 crystals, none a known magnet or with a U, 83 quadrupole couplings lay typically 10% from the measured ones, but small ones can be far off, and in four salts with nearly degenerate d orbitals Fe's Mössbauer splittings were mostly 1.6 to 3 times too large."}, "notes": ["The gradients are for atoms at rest. Vzz is the tensor's principal value of largest size. A coupling is the size of eQVzz/h, for the isotope's tabulated quadrupole moment Q (Stone, IAEA, INDC(NDS)-0833, 2021). A site's number counts its element's sites in the structure's order.", "The gradients are those of the magnetic state, whose order, uneven filling of the orbitals or slight distortion can give a site a gradient or an asymmetry that the structure's symmetry forbids. Where it makes a site's atoms differ, the largest is given. An NQR line leaves out the hyperfine field of that order, which would split it.", "The remaining notes are on the crystal's structure and ground state.", "The gap in r²SCAN+U may be too narrow, but a U on Mo or W can also open a gap in a crystal that is really a metal.", "r²SCAN+U can choose the wrong magnetic order, or give one to a crystal that really has none."], "caution": "The crystal's structure or ground state is in some doubt; see the notes after the results.", "structure": {"cell": {"a": 5.265, "b": 9.122, "c": 5.616, "beta": 108.25}, "sites": [["Na", "2a", 0, 0, 0], ["Na", "4g", 0, 0.3336, 0], ["Cr", "4h", 0, 0.1668, 0.5], ["Mo", "2d", 0, 0.5, 0.5], ["O", "4i", 0.2181, 0, 0.7038], ["O", "8j", 0.2426, 0.325, 0.7028]], "relaxed_in": "r²SCAN+U (U = 1 eV on Cr and 2.7 eV on Mo)", "starting_structure": "a calculated one from the Alexandria database"}, "values": {"sites": {"Na1": {"Vzz_1e21_V_per_m2": -1.32, "asymmetry": 0.05, "Vzz_axis": "along c", "isotope": "23Na", "quadrupole_coupling_size_MHz": 3.33, "highest_NQR_line_MHz": 1.66}, "Na2": {"Vzz_1e21_V_per_m2": -1.12, "asymmetry": 0.17, "Vzz_axis": "at 42° to its shortest bond (to O)", "isotope": "23Na", "quadrupole_coupling_size_MHz": 2.81, "highest_NQR_line_MHz": 1.41}, "Cr": {"Vzz_1e21_V_per_m2": 0.45, "asymmetry": 0.21, "isotope": "53Cr", "quadrupole_coupling_size_MHz": 1.62, "highest_NQR_line_MHz": 0.815}, "Mo": {"Vzz_1e21_V_per_m2": 2.66, "asymmetry": 0.11, "isotope": "95Mo", "quadrupole_coupling_size_MHz": 1.41, "highest_NQR_line_MHz": 0.423}, "O1": {"Vzz_1e21_V_per_m2": -1.44, "asymmetry": 0.51, "isotope": "17O", "quadrupole_coupling_size_MHz": 0.891, "highest_NQR_line_MHz": 0.256}, "O2": {"Vzz_1e21_V_per_m2": -1.61, "asymmetry": 0.49, "isotope": "17O", "quadrupole_coupling_size_MHz": 0.998, "highest_NQR_line_MHz": 0.287}}}, "ground_state": {"method": "r²SCAN+U", "program": "dft", "energy_above_hull_meV_per_atom": 5, "magnetic_order": "ferrimagnetic", "kind_of_order_is_decided_in_this_method": false}, "notes_on_the_results": {"notes": ["The remaining notes are on the crystal's structure and ground state.", "The magnetic order is undecided, since the lowest states are too close to rank with confidence.", "The gap depends on the order: in r²SCAN+U and on the same k-points, another state, with opposed spins and no net moment, has a gap that is 0.18 eV wider."]}, "run_times": {"this_property": ["r²SCAN+U single point with electric field gradients (12 atoms, 288 k-points, spin-polarised): 9 s on 16 vCPUs (AMD EPYC)."]}}